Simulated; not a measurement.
{"formula": "Sc2Pd4Al3", "space_group": "Cmce", "property": "plasma frequency and Fermi velocity", "method": {"name": "r²SCAN", "program": "The DFT code and BoltzTraP2 26.3.1", "known_error": "In our tests on 28 metals, its plasma frequencies missed the measured ones by 13% in the median and were mostly too high, most of all in the magnets Fe and FeSn, at 1.7 and 2.6 times the measured."}, "notes": ["BoltzTraP2 interpolated the bands from 840 irreducible k-points. The sums over the Fermi surface are at 300 K, without spin–orbit coupling. The plasma frequency is Drude's, unscreened. All electrons are taken to have one mean free path λ, which isn't calculated. Correlations that make electrons heavier are left out."], "structure": {"cell": {"a": 5.419, "b": 14.694, "c": 7.484}, "sites": [["Sc", "8f", 0, 0.1049, 0.4123], ["Pd", "8e", 0.25, 0.4385, 0.25], ["Pd", "8f", 0, 0.1806, 0.0217], ["Al", "4a", 0, 0, 0], ["Al", "8e", 0.25, 0.2675, 0.25]], "relaxed_in": "r²SCAN", "starting_structure": "a calculated one from the Alexandria database"}, "values": {"plasma_frequency_eV": 3.23, "rms_fermi_velocity_1e5_m_per_s": 3.69, "resistivity_times_mean_free_path_1e-16_ohm_m2": 19.2, "lowest_plasma_frequency_eV": 2.99, "highest_plasma_frequency_eV": 3.37, "resistivity_times_mean_free_path_along_best_axis_1e-16_ohm_m2": 18.0, "resistivity_times_mean_free_path_along_worst_axis_1e-16_ohm_m2": 21.1}, "ground_state": {"method": "r²SCAN", "program": "dft", "energy_above_hull_meV_per_atom": 35, "magnetic_order": "none"}, "notes_on_the_results": {"notes": ["The plasma frequency is 3.37 eV along c, 3.32 along b and 2.99 along a, with a root mean square of 3.23. On their own k-mesh, these sums have 0.49 states per eV and atom at the Fermi level.", "The resistivity times λ is 18.0 × 10⁻¹⁶ Ω m² along b, 18.7 along c and 21.1 along a, with a harmonic mean of 19.2."]}, "run_times": {"this_property": ["r²SCAN single point with band energies, 7 runs (18 atoms, 160 k-points): from 14 s (bands at 60 k-points) to 45 s (bands at 840 k-points) on 16 vCPUs (AMD EPYC), summing to 3.2 min.", "BoltzTraP2, band interpolation and Boltzmann transport, 4 runs (18 atoms, 7 bands): from 3 s (60 irreducible k-points) to 5 s (840 irreducible k-points) on 4 vCPUs (Intel Xeon), summing to 14 s.", "Together these used 52 vCPU-minutes."]}}